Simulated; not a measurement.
{"property": "capture of carriers at a defect's level", "host": "zinc-blende CdTe", "formula": "CdTe", "space_group": "F-43m", "defect": "Ge on a site of Cd", "symbol": "Ge_Cd", "level": "(+1/0)", "series": ["Capture at the levels of Ge_Cd in zinc-blende CdTe", "Capture at the (+1/0) level of Ge_Cd in zinc-blende CdTe, alone and with a neighbouring defect", "Capture at the (+1/0) level of defects on a site of Cd in zinc-blende CdTe", "Capture at the (+1/0) level of Ge on a cation's site, in several hosts"], "method": "Every value is calculated by DFT, and not measured, in our plane-wave PAW DFT code. Each is under its method's name: the screened hybrid HSE06; DD-r²SCAN, which is r²SCAN with a share of 1/ε∞ = 0.133 of unscreened exact exchange; the middle-range hybrid HISS; or plain r²SCAN, whose gap is too narrow. The cell has 216 sites, on r²SCAN's lattice, with one mean-value k-point and smooth cutoffs centred on 330 eV (HSE06 and HISS) and 540 eV (DD-r²SCAN and r²SCAN). The defect's runs and the band edges take large frozen cores for Cd and Te. Each charge's start came from a search of many sites, shapes and spins in r²SCAN and HSE06. HSE06 relaxed those starts. To find two states that a downhill path joins, one charge's structure is then given the other charge and relaxed. Each method relaxed both states at those spins, and followed each along the line through the minima, with closed shells kept unpolarised. Lower electronic states were searched for at both minima's structures, and not at the other points. The points take a looser SCF tolerance than the default, which moved a test's energy by under 0.2 meV. Where the carrier leaves its orbital on the defect, the difference of the two curves is extended as a straight line. Levels have Kumagai and Oba's correction (Phys. Rev. B 89, 195205), and count from that method's own band edges. The ions beyond the cell are added, as a second vibration that a point charge displaces, to the relaxation energies, Huang–Rhys factors, light, barriers and cross-sections. Cross-sections follow Alkauskas, Yan and Van de Walle (Phys. Rev. B 90, 075202), on each method's anharmonic curves. All take HSE06's electron–phonon coupling with the bands within 26 meV of the edge, uncorrected for the cell's charge, and a point charge's Sommerfeld factor at HSE06's harmonic mean mass. That analysis is by our own code. There is no spin–orbit coupling, dispersion term, vibrational entropy or narrowing of the gap by vibrations.", "lab_check": {"result": "This kind missed most of the marks that were set before it was compared with measurements. Only its levels passed. The figures are HSE06's, mostly for Si, Ge and GaN, and no gate oxide or silicon nitride was checked.", "levels": "Passed in HSE06 and DD-r²SCAN, and missed in the other two. 55 of 57 were found, and missed by 0.13 eV on average (10% of the gap), and by up to 0.67. DD-r²SCAN's missed by 0.13, HISS's by 0.18 and r²SCAN's by 0.28. Differences within a host missed by 0.14 eV, which is 90% of their mean size, though those over 0.2 eV had the right sign in 93% of pairs. The only three in oxides (Ga₂O₃ and ZnO) were all about 0.4 eV too shallow (34 to 71% of their depth). HSE06's gaps of GaN and AlN are 8% too narrow, and the other hybrids' 5 to 16% too wide. Oxides' gaps may be further off.", "relaxation_energies": "Missed. 20 were too large by 0.17 eV on average (53% of the measured mean), as an offset and not a factor, and the other hybrids' were larger still. In GaN about 0.07 eV of that comes from how the measured ones are defined. Changes within a host were good to 28%, and those over 0.1 eV had the right sign in 96% of pairs. Ten phonon energies were 37% too low, largely as they leave out the ions beyond the cell.", "light": "Missed. All 16 energies were too low, by 0.45 eV on average (17%; DD-r²SCAN's missed by 12% and HISS's by 11%) and by up to 1.3 in ZnO, though changes over 0.2 eV within a host all had the right sign. Ten widths in GaN were within 11% on average, but their order was unreliable.", "cross_sections": "Missed badly. 30 of 44 got a value. The 16 that release under three times their relaxation energy were off by a median factor of 10, and by up to 10⁵. The other 14 were off by a median factor of about 6,000, and by up to 10¹⁰ or more, nearly all too low, as were all 7 at attractive centres.", "barriers": "Missed. The cross-sections' own had a value for only 11, which missed by 0.02 eV on average, or as much as their size. Of the 16 classical barriers on the curves, 8 were under 0.1 eV, and the rest were 0.12 to 2.3 eV. So a high barrier or a small cross-section here doesn't show that the real capture is slow."}, "known_error": "A random sample, of 69 levels of 25 defects, was repeated in HSE06 in a cell about twice as large, at one k-point. In gaps over 2 eV the levels moved by 0.3% of the gap on average, the relaxation energies by 1.5% of their mean and the barriers by 5% of theirs. In narrower gaps those were 1.3%, 7% and 27%, the last mostly in a few cases. Cross-sections typically moved under twofold, but at worst by over 10⁵ (in Ge). By the later, fuller set of those repeats, about one in nine distances between the minima, and one in seven Huang–Rhys factors, moved by 10% or more. Searching 26 crossings in all coordinates changed their barriers by about 20% of their mean, and lowered 5 by over 0.1 eV. In a small cell, VASP's HSE06 repeated 172 sums of the two relaxation energies to 0.3% of their mean in the wider gaps, and to 0.5% in the narrower. In one more it ended in another electronic state, and was 55% higher. A barrier that rests on an extended curve is rough. Searching 47 defects again, with three times the random moves, found a state that was over 0.1 eV lower at 5 of their 154 stable charges (3%), all in oxides.", "definitions": "Q is the mass-weighted distance along the straight line from the higher charge's minimum (x = 0) to the lower's (x = 1). A charge's relaxation energy is its energy at the other's structure above its own minimum. Its phonon energy is from the cell's curvature along Q about that minimum, and its Huang–Rhys factor counts the phonons in its relaxation. A barrier on the curves is the least classical energy at which the two states meet, with the carrier at its band's edge. Tunnelling or a crossing off the line can make a real activation energy far lower, and a repulsive centre's field adds to it. Marcus's is (released − λ)²/4λ, for the mean relaxation energy λ, where the two are within twofold. A capture is inverted if it releases more than the final charge's relaxation energy. Light's energies are vertical ones, between the level and that band's edge. They're given where they lie in the gap and both charges keep the carrier on the defect, and don't show that it glows. A width is at half height, for a Gaussian. It takes one vibration along the line for all those in the cell, and so is narrower than they would give wherever soft and stiff ones both take part. A cross-section is for direct capture by many phonons alone, into one final structure, and is the coefficient over √(3kT/m), with the density-of-states mass. It leaves out capture through excited or hydrogen-like states, other vibrations, Auger capture and light, so a real one can be far larger. The carrier is taken to be in its band, though many oxides trap holes by themselves. A host's atom between the sites, with an empty site beside it, has sometimes just swung aside by about 1 Å, with its bonds whole. A small v is a vacancy.", "band_gap_eV": {"HSE06": 1.51, "DD-r²SCAN": 1.8, "HISS": 1.85, "r²SCAN": 1.17}, "level_above_valence_band_eV": {"HSE06": 0.73, "DD-r²SCAN": 0.85, "HISS": 0.86, "r²SCAN": 0.51}, "distance_between_the_minima_u½Å": {"HSE06": 3.76, "DD-r²SCAN": 3.82, "HISS": 3.91, "r²SCAN": 3.58}, "longest_move_of_an_atom_Å": {"HSE06": 0.13, "DD-r²SCAN": 0.13, "HISS": 0.14, "r²SCAN": 0.12}, "part_of_each_relaxation_energy_from_ions_beyond_the_cell_eV": 0.04, "states": [{"charge": 1, "net_spin_μB": 1, "structure_in_HSE06": "One Ge lies on a 4-fold site of Cd, with 4 Te at 2.78 Å.", "relaxation_energy_eV": {"HSE06": 0.28, "DD-r²SCAN": 0.28, "HISS": 0.31, "r²SCAN": 0.24}, "phonon_energy_meV": {"HSE06": 12, "DD-r²SCAN": 12, "HISS": 13, "r²SCAN": 12}, "Huang_Rhys_factor": {"HSE06": 21.0, "DD-r²SCAN": 22.0, "HISS": 23.0, "r²SCAN": 19.0}}, {"charge": 0, "net_spin_μB": 0, "structure_in_HSE06": "One Ge lies on a 4-fold site of Cd, with 4 Te at 2.89 to 2.90 Å.", "relaxation_energy_eV": {"HSE06": 0.3, "DD-r²SCAN": 0.31, "HISS": 0.34, "r²SCAN": 0.26}, "phonon_energy_meV": {"HSE06": 12, "DD-r²SCAN": 12, "HISS": 13, "r²SCAN": 12}, "Huang_Rhys_factor": {"HSE06": 23.0, "DD-r²SCAN": 24.0, "HISS": 26.0, "r²SCAN": 21.0}}], "electron_capture": {"reaction": "Ge_Cd(+1) + e⁻ → Ge_Cd(0)", "centre": "attractive", "energy_released_eV": {"HSE06": 0.79, "DD-r²SCAN": 0.95, "HISS": 0.99, "r²SCAN": 0.66}, "barrier_rests_on_an_extended_curve_in": "HSE06, DD-r²SCAN and HISS", "barrier_on_the_curves_eV": {"HSE06": 0.2, "DD-r²SCAN": 0.34, "HISS": 0.3, "r²SCAN": 0.15}, "Marcus's_barrier_eV": {"HSE06": 0.22, "DD-r²SCAN": 0.36, "HISS": 0.34, "r²SCAN": 0.17}, "emitted_light_eV": {"HSE06": 0.49, "DD-r²SCAN": 0.64, "HISS": 0.65, "r²SCAN": 0.4}, "its_width_at_0_K_eV": {"HSE06": 0.15, "DD-r²SCAN": 0.15, "HISS": 0.16, "r²SCAN": 0.14}, "absorbed_light_that_frees_the_carrier_eV": {"HSE06": 1.06, "DD-r²SCAN": 1.23, "HISS": 1.29, "r²SCAN": 0.9}, "doubts_on_the_cross_section": "An attractive centre often captures much faster through its hydrogen-like states.", "direct_multiphonon_cross_section_at_300_K_cm²": {"HSE06": 7.2e-16, "DD-r²SCAN": 7.1e-18, "HISS": 2e-17, "r²SCAN": 3.4e-15}, "its_range_among_the_hybrids_in_decades": 2.0, "in_HSE06": {"coupling_eV_per_u½Å": 0.026, "coupling_taken_at": "Ge_Cd(0)", "Sommerfeld_factor_at_300_K": 4.8, "coefficient_at_300_K_cm³_per_s": 2.7e-08, "cross_section_cm²": {"150 K": 1.2e-17, "450 K": 3.7e-15}, "its_activation_energy_near_300_K_eV": 0.12}}, "hole_capture": {"reaction": "Ge_Cd(0) + h⁺ → Ge_Cd(+1)", "centre": "neutral", "energy_released_eV": {"HSE06": 0.73, "DD-r²SCAN": 0.85, "HISS": 0.86, "r²SCAN": 0.51}, "barrier_on_the_curves_eV": {"HSE06": 0.24, "DD-r²SCAN": 0.39, "HISS": 0.34, "r²SCAN": 0.1}, "Marcus's_barrier_eV": {"HSE06": 0.17, "DD-r²SCAN": 0.26, "HISS": 0.22, "r²SCAN": 0.07}, "emitted_light_eV": {"HSE06": 0.45, "DD-r²SCAN": 0.57, "HISS": 0.55, "r²SCAN": 0.28}, "its_width_at_0_K_eV": {"HSE06": 0.14, "DD-r²SCAN": 0.14, "HISS": 0.14, "r²SCAN": 0.13}, "absorbed_light_that_frees_the_carrier_eV": {"HSE06": 1.03, "DD-r²SCAN": 1.16, "HISS": 1.2, "r²SCAN": 0.78}, "doubts_on_the_cross_section": "The coupling along the line is very weak, as it is where symmetry forbids it, so other vibrations, or a band just past the edge, may carry the capture. With the coupling at Ge_Cd(0) instead, HSE06 gives 7.3e-22 cm².", "direct_multiphonon_cross_section_at_300_K_cm²": {"HSE06": 1.4e-20, "DD-r²SCAN": 1.3e-22, "HISS": 5.8e-22, "r²SCAN": 1.4e-18}, "its_range_among_the_hybrids_in_decades": 2.0, "in_HSE06": {"coupling_eV_per_u½Å": 0.0003, "coupling_taken_at": "Ge_Cd(+1)", "Sommerfeld_factor_at_300_K": 1.0, "coefficient_at_300_K_cm³_per_s": 1.8e-13, "cross_section_cm²": {"150 K": 9.7e-23, "450 K": 1.2e-19}, "its_activation_energy_near_300_K_eV": 0.16}}, "agreement_between_methods": {"the_level_lies": {"in the gap's lower half": "HSE06, DD-r²SCAN, HISS and r²SCAN"}, "the_lower_barrier_on_the_curves_is": {"neither, within 0.05 eV or both too high": "HSE06 and HISS", "the electron's": "DD-r²SCAN", "the hole's": "r²SCAN"}, "the_electron's_capture_is": {"inverted": "HSE06, DD-r²SCAN, HISS and r²SCAN"}, "the_hole's_capture_is": {"inverted": "HSE06, DD-r²SCAN, HISS and r²SCAN"}, "range_of_λ_among_the_hybrids_as_percent_of_its_mean": 12}, "atoms_in_HSE06": {"orbital_that_takes_the_carrier": "By Löwdin's projections at x = 0.5 and one k-point, which can make like atoms differ, it has 19% on Ge1 (mostly s), 16% on Te3 (mostly p), 16% on Te4 (mostly p), 16% on Te2 (mostly p) and 15% on Te1 (mostly p), and 4% on the half of the atoms that is furthest from the defect.", "bonds_and_near_distances_that_change_most_Å_from_+1_to_0": ["Te3–Ge1 2.778 → 2.903", "Te4–Ge1 2.778 → 2.902", "Te2–Ge1 2.778 → 2.901", "Te1–Ge1 2.776 → 2.894", "Cd2–Te3 2.901 → 2.837", "Te3–Cd1 2.901 → 2.837"], "columns": "atom | place at x = 0, in Å from the defect's middle | move to x = 1, in Å | moments at x = 0 and 1, in μB | Bader charges likewise", "nearest_atoms": ["Ge1 | 0.00 0.00 0.00 | 0.01 -0.01 0.01 | 0.12 0.00 | 0.54 0.57", "Te1 | -1.60 1.60 -1.60 | -0.06 0.06 -0.06 | 0.16 0.00 | -0.54 -0.61", "Te2 | 1.60 1.61 1.60 | 0.07 0.08 0.07 | 0.17 0.00 | -0.53 -0.61", "Te3 | -1.61 -1.60 1.60 | -0.08 -0.07 0.07 | 0.17 0.00 | -0.53 -0.61", "Te4 | 1.60 -1.60 -1.61 | 0.07 -0.07 -0.08 | 0.17 0.00 | -0.53 -0.61", "Cd1 | -3.29 -3.29 -0.04 | -0.01 -0.01 0.04 | 0.01 0.00 | 0.62 0.62", "Cd2 | -3.30 0.04 3.29 | -0.01 -0.04 0.01 | 0.01 0.00 | 0.62 0.62"]}, "curves_in_HSE06": {"columns": "x | Q in u½Å | the cell's energy in eV above its own minimum, of Ge_Cd(+1) | of Ge_Cd(0). Brackets mark a point that the curve leaves out, as one charge's electrons are changing their state there or before it, and a dash one that wasn't obtained.", "points": ["-3.11 | -11.69 | 2.606 | –", "-2.23 | -8.40 | 1.382 | (2.436)", "-1.50 | -5.65 | 0.616 | (1.577)", "-0.76 | -2.85 | 0.150 | 0.806", "0.00 | 0.00 | 0.000 | 0.261", "0.25 | 0.94 | 0.015 | 0.146", "0.50 | 1.88 | 0.060 | 0.065", "0.75 | 2.82 | 0.134 | 0.016", "1.00 | 3.76 | 0.234 | 0.000", "1.74 | 6.53 | 0.678 | 0.136", "2.55 | 9.61 | 1.402 | 0.591", "3.41 | 12.83 | (2.237) | 1.390", "4.33 | 16.29 | – | 2.589"]}, "host_crystal": {"primitive_cell_Å": ["3.2787 -3.2787 0.0000", "-3.2787 0.0000 -3.2787", "3.2787 3.2787 0.0000"], "supercell_matrix": [[-3, -6, -3], [-3, 0, 3], [-3, 0, -3]], "nearest_image_Å": 19.7, "means_over_directions_in_r²SCAN": {"optical_permittivity": 7.52, "static_permittivity": 10.7, "mean_longitudinal_optical_phonon_meV": 20}, "masses_of_one_band_and_valley_in_HSE06": {"electron": {"density_of_states": 0.097, "harmonic_mean": 0.097}, "hole": {"density_of_states": 0.79, "harmonic_mean": 0.22}}}, "run_times": ["HSE06 relaxation and search for lower electronic states in our DFT code, 3 runs (216 atoms): 36 to 47 s each on one H100.", "HSE06 in our DFT code: both charges' relaxations, the points of both curves, and the searches for lower electronic states (216 atoms): 353 s on one H100.", "HSE06 relaxation of the perfect supercell, and band edges in the primitive cell, in our DFT code (216 atoms): 21 s on one H100.", "HSE06 electron–phonon couplings with the band edges in our DFT code (216 atoms): 321 s on one H100.", "DD-r²SCAN in our DFT code: both charges' relaxations, the points of both curves, and the searches for lower electronic states (216 atoms): 981 s on one H100.", "DD-r²SCAN relaxation of the perfect supercell, and band edges in the primitive cell, in our DFT code (216 atoms): 25 s on one H100.", "HISS in our DFT code: both charges' relaxations, the points of both curves, and the searches for lower electronic states (216 atoms): 393 s on one H100.", "HISS relaxation of the perfect supercell, and band edges in the primitive cell, in our DFT code (216 atoms): 27 s on one H100.", "r²SCAN in our DFT code: both charges' relaxations, the points of both curves, and the searches for lower electronic states (216 atoms): 4,985 s on 32 vCPUs (AMD EPYC 9755).", "r²SCAN relaxation of the perfect supercell, and band edges in the primitive cell, in our DFT code (216 atoms): 107 s on 32 vCPUs (Intel Xeon)."]}